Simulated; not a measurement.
{"series": "About 3 foreign atoms per nm² between two crystals of Al3Sc(111)", "what_changes": "their element", "about": "These values are gathered from the members' own records, and the series may have further members that aren't given here. A pair of members is compared in the methods that have both. The methods disagree on it if two put it in opposite orders, each by more than any stated margin, and it's otherwise too close to tell if one is within that margin. Signs are counted likewise. A percentage is null where the mean size is within the margin. Agreement between methods doesn't show that they're right.", "quantities": [{"quantity": "the specific resistance at 300 K, in fΩ m²", "methods_and_checks": ["Landauer transmission at zero bias between perfect leads, by plane-wave DFT, with every method on one structure. The value is 1/G − (1/G₁ + 1/G₂)/2, where G₁ and G₂ are the ballistic conductances of the two leads alone. A join with foreign atoms is in the lowest form that was found with the conductors' faces free to rearrange, and not as a process would leave it. Leads of one conductor are aligned or twinned, so their clean join has no ordinary grain boundary and little or no resistance, whereas two conductors' has its own. Its values can differ twofold between nearly tied forms, or between repeats. This method missed its lab check. On sharp joins of 27 pairs of elemental metals, the main method differed from the resistances measured in cold, mostly sputtered multilayers by a factor of 1.8 on average, with 16 too high, and several off by over threefold. A magnet counted by a quarter of the sum of its two spins' resistances. Without the 4 pairs that mix most in those samples the mean factor was 1.6. Where two pairs' measurements differ by over 75%, it ordered them rightly 83% of the time. Through a layer of h-BN it was many orders of magnitude under the one measurement, whose transferred sheet may not have been in clean contact. We found no usable measurement for a conducting liner, a residue or a compound's join."], "members": [{"member": "C", "note": "It has 3.5 per nm². From the bottom up, the repeat's layers of atoms around the C are 9 Al + 3 Sc / 9 Al + 3 Sc / 2 C / 9 Al + 3 Sc / 1 C / 9 Al + 3 Sc / 9 Al + 3 Sc, with 2.4, 1.2, 1.2, 1.2, 1.2 and 2.4 Å between their mean heights. The plane there that the fewest bonds between the leads' atoms cross has 96% as many as in the lower crystal, counting a bond as fading from 2.98 to 3.32 Å. Other forms, in r²SCAN: 1.01 (0.01 J/m² higher) and 1.64 (0.03 J/m² higher).", "r²SCAN": 1.13, "PBEsol": 1.1, "LAK": 1.14}, {"member": "Cl", "note": "It has 3.5 per nm². From the bottom up, the repeat's layers of atoms around the Cl are 9 Al + 3 Sc / 9 Al + 3 Sc / 6 Al + 2 Cl + 2 Sc (over 0.6 Å) / 1 Cl / 9 Al + 3 Sc, with 2.4, 2.3, 0.7 and 1.9 Å between their mean heights. The plane there that the fewest bonds between the leads' atoms cross has 62% as many as in the lower crystal, counting a bond as fading from 2.98 to 3.32 Å. Other forms, in r²SCAN: 1.96 (0.00 J/m² higher) and 1.89 (0.02 J/m² higher).", "r²SCAN": 1.56, "PBEsol": 1.5, "LAK": 1.6}, {"member": "F", "note": "It has 3.5 per nm². From the bottom up, the repeat's layers of atoms around the F are 9 Al + 2 Sc / 1 Sc / 6 Al + 3 F + 2 Sc (over 0.6 Å) / 9 Al + 3 Sc / 9 Al + 3 Sc, with 1.3, 1.2, 2.2 and 2.4 Å between their mean heights. The plane there that the fewest bonds between the leads' atoms cross has 67% as many as in the lower crystal, counting a bond as fading from 2.98 to 3.32 Å. Other forms, in r²SCAN: 0.814 (0.05 J/m² higher) and 1.79 (0.09 J/m² higher).", "r²SCAN": 1.9, "PBEsol": 1.89, "LAK": 1.9}, {"member": "N", "note": "It has 3.5 per nm². From the bottom up, the repeat's layers of atoms around the N are 9 Al + 3 Sc / 9 Al + 3 Sc / 3 N / 9 Al + 3 Sc / 9 Al + 3 Sc, with 2.4, 1.3, 1.1 and 2.4 Å between their mean heights. The plane there that the fewest bonds between the leads' atoms cross has 97% as many as in the lower crystal, counting a bond as fading from 2.98 to 3.32 Å. Other forms, in r²SCAN: 1.53 (0.01 J/m² higher) and 1.18 (0.01 J/m² higher).", "r²SCAN": 1.7, "PBEsol": 1.69, "LAK": 1.71}, {"member": "O", "note": "It has 3.5 per nm². From the bottom up, the repeat's layers of atoms around the O are 9 Al + 3 Sc / 9 Al + 3 Sc / 1 O / 9 Al + 3 Sc + 2 O (over 0.6 Å) / 9 Al + 3 Sc / 9 Al + 3 Sc, with 2.4, 0.8, 1.8, 2.4 and 2.4 Å between their mean heights. The plane there that the fewest bonds between the leads' atoms cross has 93% as many as in the lower crystal, counting a bond as fading from 2.98 to 3.32 Å. Other forms, in r²SCAN: 1.06 (0.00 J/m² higher) and 1.23 (0.04 J/m² higher).", "r²SCAN": 1.18, "PBEsol": 1.17, "LAK": 1.19}], "agreement": {"margin": 0.02, "all methods": {"on_each_member's_sign": {"agree": 5, "disagree": 0}, "on_each_pair's_order": {"agree": 10, "disagree": 0}}, "PBEsol against r²SCAN": {"on_each_member's_sign": {"agree": 5, "disagree": 0}, "on_each_pair's_order": {"agree": 10, "disagree": 0}, "mean_difference": -0.024, "mean_absolute_difference_as_percent_of_the_mean_size": 1.6, "mean_absolute_difference_in_changes_between_members_as_percent_of_their_mean_size": 5.8}, "LAK against r²SCAN": {"on_each_member's_sign": {"agree": 5, "disagree": 0}, "on_each_pair's_order": {"agree": 10, "disagree": 0}, "mean_difference": 0.014, "mean_absolute_difference_as_percent_of_the_mean_size": 0.9, "mean_absolute_difference_in_changes_between_members_as_percent_of_their_mean_size": 3.9}}}, {"quantity": "the least work of separation that was found, with the foreign atoms free to take either face, in J/m²", "methods_and_checks": ["Plane-wave DFT, at 0 K, with the other methods as single points. A join with foreign atoms is in the lowest form that was found with the conductors' faces free to rearrange, and not as a process would leave it. Leads of one conductor are aligned or twinned, so their clean join has no ordinary grain boundary and little or no resistance, whereas two conductors' has its own. Its values can differ twofold between nearly tied forms, or between repeats. The work of separation is the least that was found for a cut at the join, with the foreign atoms free to take any place on either face, so a fast crack may need more. The leads' atoms only relax after each such move, though that can rebuild a face. None comes from or goes to the bulk on parting, so the faces keep any vacancies of the join. Works of adhesion missed our lab check, on 12 similar pairs, nearly all with Cu. Clean cells at 0 K differed from the measurements, most of which were made hot, by 99% of their size on average (10 too high)."], "members": [{"member": "C", "note": "It has 3.5 per nm². From the bottom up, the repeat's layers of atoms around the C are 9 Al + 3 Sc / 9 Al + 3 Sc / 2 C / 9 Al + 3 Sc / 1 C / 9 Al + 3 Sc / 9 Al + 3 Sc, with 2.4, 1.2, 1.2, 1.2, 1.2 and 2.4 Å between their mean heights. The plane there that the fewest bonds between the leads' atoms cross has 96% as many as in the lower crystal, counting a bond as fading from 2.98 to 3.32 Å.", "r²SCAN": 2.45, "PBEsol": 2.56, "RPBE": 2.02}, {"member": "Cl", "note": "It has 3.5 per nm². From the bottom up, the repeat's layers of atoms around the Cl are 9 Al + 3 Sc / 9 Al + 3 Sc / 6 Al + 2 Cl + 2 Sc (over 0.6 Å) / 1 Cl / 9 Al + 3 Sc, with 2.4, 2.3, 0.7 and 1.9 Å between their mean heights. The plane there that the fewest bonds between the leads' atoms cross has 62% as many as in the lower crystal, counting a bond as fading from 2.98 to 3.32 Å.", "r²SCAN": 1.2, "PBEsol": 1.44, "RPBE": 0.86}, {"member": "F", "note": "It has 3.5 per nm². From the bottom up, the repeat's layers of atoms around the F are 9 Al + 2 Sc / 1 Sc / 6 Al + 3 F + 2 Sc (over 0.6 Å) / 9 Al + 3 Sc / 9 Al + 3 Sc, with 1.3, 1.2, 2.2 and 2.4 Å between their mean heights. The plane there that the fewest bonds between the leads' atoms cross has 67% as many as in the lower crystal, counting a bond as fading from 2.98 to 3.32 Å. On parting, 1 Sc of the leads moved by over 1 Å (up to 1.0), and the work includes whatever that rebuilding gains.", "r²SCAN": 1.8, "PBEsol": 1.9, "RPBE": 1.37}, {"member": "N", "note": "It has 3.5 per nm². From the bottom up, the repeat's layers of atoms around the N are 9 Al + 3 Sc / 9 Al + 3 Sc / 3 N / 9 Al + 3 Sc / 9 Al + 3 Sc, with 2.4, 1.3, 1.1 and 2.4 Å between their mean heights. The plane there that the fewest bonds between the leads' atoms cross has 97% as many as in the lower crystal, counting a bond as fading from 2.98 to 3.32 Å.", "r²SCAN": 2.43, "PBEsol": 2.64, "RPBE": 1.95}, {"member": "O", "note": "It has 3.5 per nm². From the bottom up, the repeat's layers of atoms around the O are 9 Al + 3 Sc / 9 Al + 3 Sc / 1 O / 9 Al + 3 Sc + 2 O (over 0.6 Å) / 9 Al + 3 Sc / 9 Al + 3 Sc, with 2.4, 0.8, 1.8, 2.4 and 2.4 Å between their mean heights. The plane there that the fewest bonds between the leads' atoms cross has 93% as many as in the lower crystal, counting a bond as fading from 2.98 to 3.32 Å.", "r²SCAN": 2.0, "PBEsol": 2.11, "RPBE": 1.54}], "agreement": {"margin": 0.05, "all methods": {"on_each_member's_sign": {"agree": 5, "disagree": 0}, "on_each_pair's_order": {"agree": 9, "disagree": 1}}, "PBEsol against r²SCAN": {"on_each_member's_sign": {"agree": 5, "disagree": 0}, "on_each_pair's_order": {"agree": 9, "disagree": 0, "too_close_to_tell": 1}, "mean_difference": 0.154, "mean_absolute_difference_as_percent_of_the_mean_size": 7.8, "mean_absolute_difference_in_changes_between_members_as_percent_of_their_mean_size": 12.1}, "RPBE against r²SCAN": {"on_each_member's_sign": {"agree": 5, "disagree": 0}, "on_each_pair's_order": {"agree": 9, "disagree": 0, "too_close_to_tell": 1}, "mean_difference": -0.428, "mean_absolute_difference_as_percent_of_the_mean_size": 21.7, "mean_absolute_difference_in_changes_between_members_as_percent_of_their_mean_size": 9.9}}}]}